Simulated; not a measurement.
{"series": "GaN with n Mg on cation sites and n Zr on cation sites, in a cell of 48 formula units, as a film at +2% strain", "what_changes": "the number n", "about": "These values are gathered from the members' own records, and the series may have further members that aren't given here. A pair of members is compared in the methods that have both. The methods disagree on it if two put it in opposite orders, each by more than any stated margin, and it's otherwise too close to tell if one is within that margin. Signs are counted likewise. A percentage is null where the mean size is within the margin. Agreement between methods doesn't show that they're right.", "quantities": [{"quantity": "the wurtzite phase's gap, in eV", "methods_and_checks": ["DFT, from structures that the learned potential PET-MAD proposed. Each semilocal functional has its own relaxations, and any other method is a single point on those of r²SCAN+rVV10. A film is a bulk cell, strained from its own composition's stress-free wurtzite phase. The gap counts a defect's level. The nearest checks against measurements follow. The HSE06 gap, against AlScN, AlBN, AlYN and ZnMgO films: 12% off on 13 values (mark 10%); the changes are 39% off; 7 of 8 go the right way. This missed our marks."], "members": [{"member": "n = 0 (Ga48N48)", "r²SCAN+rVV10": 2.12, "r²SCAN": 2.11, "PBEsol": 1.66, "LDA": 1.9, "HSE06": 3.0, "G₀W₀@r²SCAN": 3.29}, {"member": "n = 4 (Ga40Mg4Zr4N48)", "r²SCAN+rVV10": 2.07, "r²SCAN": 2.07, "PBEsol": 1.62, "LDA": 1.81, "HSE06": 2.9}, {"member": "n = 8 (Ga32Mg8Zr8N48)", "r²SCAN+rVV10": 2.02, "r²SCAN": 2.03, "PBEsol": 1.58, "LDA": 1.74, "HSE06": 2.8}], "agreement": {"margin": 0.03, "all methods": {"on_each_member's_sign": {"agree": 3, "disagree": 0}, "on_each_pair's_order": {"agree": 3, "disagree": 0}}, "r²SCAN against r²SCAN+rVV10": {"on_each_member's_sign": {"agree": 3, "disagree": 0}, "on_each_pair's_order": {"agree": 3, "disagree": 0}, "mean_difference": 0.0, "mean_absolute_difference_as_percent_of_the_mean_size": 0.3, "mean_absolute_difference_in_changes_between_members_as_percent_of_their_mean_size": 20.0}, "PBEsol against r²SCAN+rVV10": {"on_each_member's_sign": {"agree": 3, "disagree": 0}, "on_each_pair's_order": {"agree": 3, "disagree": 0}, "mean_difference": -0.45, "mean_absolute_difference_as_percent_of_the_mean_size": 21.7, "mean_absolute_difference_in_changes_between_members_as_percent_of_their_mean_size": 20.0}, "LDA against r²SCAN+rVV10": {"on_each_member's_sign": {"agree": 3, "disagree": 0}, "on_each_pair's_order": {"agree": 3, "disagree": 0}, "mean_difference": -0.253, "mean_absolute_difference_as_percent_of_the_mean_size": 12.2, "mean_absolute_difference_in_changes_between_members_as_percent_of_their_mean_size": 60.0}, "HSE06 against r²SCAN+rVV10": {"on_each_member's_sign": {"agree": 3, "disagree": 0}, "on_each_pair's_order": {"agree": 3, "disagree": 0}, "mean_difference": 0.83, "mean_absolute_difference_as_percent_of_the_mean_size": 40.1, "mean_absolute_difference_in_changes_between_members_as_percent_of_their_mean_size": 100.0}}}, {"quantity": "the barrier to uniform reversal by the layered hexagonal structure, in meV per formula unit", "methods_and_checks": ["DFT, from structures that the learned potential PET-MAD proposed. Each semilocal functional has its own relaxations, and any other method is a single point on those of r²SCAN+rVV10. A film is a bulk cell, strained from its own composition's stress-free wurtzite phase. A barrier is its top over the starting state, so it leaves out the larger climb from any lower structure on the way. Barriers have no measured values. The nearest checks against measurements follow, for r²SCAN+rVV10. The steepest slope of a uniform reversal's energy against its polarisation, in stress-free cells, against alloy films' coercive fields: 4.0 times as large on 9 values (mark 50%). This missed our marks. In clamped AlScN it's 6 times. Films switch by nuclei and moving walls. That slope's relative changes, against those of coercive fields: the changes are 39% off; 12 of 14 go the right way. This met our marks."], "members": [{"member": "n = 0 (Ga48N48)", "r²SCAN+rVV10": 486.6, "r²SCAN": 486.4, "PBEsol": 464.2, "LDA": 485.2, "HSE06": 491.6, "RPA@r²SCAN": 494.3}, {"member": "n = 4 (Ga40Mg4Zr4N48)", "r²SCAN+rVV10": 339.8, "r²SCAN": 342.7, "PBEsol": 321.6, "LDA": 334.6, "HSE06": 346.0}, {"member": "n = 8 (Ga32Mg8Zr8N48)", "r²SCAN+rVV10": 239.9, "r²SCAN": 246.2, "PBEsol": 223.2, "LDA": 229.7, "HSE06": 246.5}], "agreement": {"margin": 2.0, "all methods": {"on_each_member's_sign": {"agree": 3, "disagree": 0}, "on_each_pair's_order": {"agree": 3, "disagree": 0}}, "r²SCAN against r²SCAN+rVV10": {"on_each_member's_sign": {"agree": 3, "disagree": 0}, "on_each_pair's_order": {"agree": 3, "disagree": 0}, "mean_difference": 3.0, "mean_absolute_difference_as_percent_of_the_mean_size": 0.9, "mean_absolute_difference_in_changes_between_members_as_percent_of_their_mean_size": 2.6}, "PBEsol against r²SCAN+rVV10": {"on_each_member's_sign": {"agree": 3, "disagree": 0}, "on_each_pair's_order": {"agree": 3, "disagree": 0}, "mean_difference": -19.1, "mean_absolute_difference_as_percent_of_the_mean_size": 5.4, "mean_absolute_difference_in_changes_between_members_as_percent_of_their_mean_size": 2.3}, "LDA against r²SCAN+rVV10": {"on_each_member's_sign": {"agree": 3, "disagree": 0}, "on_each_pair's_order": {"agree": 3, "disagree": 0}, "mean_difference": -5.6, "mean_absolute_difference_as_percent_of_the_mean_size": 1.6, "mean_absolute_difference_in_changes_between_members_as_percent_of_their_mean_size": 3.6}, "HSE06 against r²SCAN+rVV10": {"on_each_member's_sign": {"agree": 3, "disagree": 0}, "on_each_pair's_order": {"agree": 3, "disagree": 0}, "mean_difference": 5.93, "mean_absolute_difference_as_percent_of_the_mean_size": 1.7, "mean_absolute_difference_in_changes_between_members_as_percent_of_their_mean_size": 0.6}}}, {"quantity": "the barrier on the lowest free path found, in meV per formula unit", "methods_and_checks": ["DFT, from structures that the learned potential PET-MAD proposed. Each semilocal functional has its own relaxations, and any other method is a single point on those of r²SCAN+rVV10. A film is a bulk cell, strained from its own composition's stress-free wurtzite phase. A barrier is its top over the starting state, so it leaves out the larger climb from any lower structure on the way. On a free path the rows of atoms needn't reverse in step, so its barrier depends on the cell's size. The main method is r²SCAN+rVV10. The other methods have only the saddle that is highest in the main one. Barriers have no measured values. The nearest checks against measurements follow, for r²SCAN+rVV10. The steepest slope of a uniform reversal's energy against its polarisation, in stress-free cells, against alloy films' coercive fields: 4.0 times as large on 9 values (mark 50%). This missed our marks. In clamped AlScN it's 6 times. Films switch by nuclei and moving walls. That slope's relative changes, against those of coercive fields: the changes are 39% off; 12 of 14 go the right way. This met our marks."], "members": [{"member": "n = 0 (Ga48N48)", "r²SCAN+rVV10": 114.9, "r²SCAN": 109.5, "PBEsol": 107.8, "LDA": 115.0, "HSE06": 108.0}, {"member": "n = 4 (Ga40Mg4Zr4N48)", "r²SCAN+rVV10": 93.7, "r²SCAN": 89.0, "PBEsol": 87.6, "LDA": 93.3, "HSE06": 87.0}, {"member": "n = 8 (Ga32Mg8Zr8N48)", "r²SCAN+rVV10": 77.6, "r²SCAN": 74.8, "PBEsol": 72.4, "LDA": 76.0, "HSE06": 73.4}], "agreement": {"margin": 2.0, "all methods": {"on_each_member's_sign": {"agree": 3, "disagree": 0}, "on_each_pair's_order": {"agree": 3, "disagree": 0}}, "r²SCAN against r²SCAN+rVV10": {"on_each_member's_sign": {"agree": 3, "disagree": 0}, "on_each_pair's_order": {"agree": 3, "disagree": 0}, "mean_difference": -4.3, "mean_absolute_difference_as_percent_of_the_mean_size": 4.5, "mean_absolute_difference_in_changes_between_members_as_percent_of_their_mean_size": 7.0}, "PBEsol against r²SCAN+rVV10": {"on_each_member's_sign": {"agree": 3, "disagree": 0}, "on_each_pair's_order": {"agree": 3, "disagree": 0}, "mean_difference": -6.13, "mean_absolute_difference_as_percent_of_the_mean_size": 6.4, "mean_absolute_difference_in_changes_between_members_as_percent_of_their_mean_size": 5.1}, "LDA against r²SCAN+rVV10": {"on_each_member's_sign": {"agree": 3, "disagree": 0}, "on_each_pair's_order": {"agree": 3, "disagree": 0}, "mean_difference": -0.633, "mean_absolute_difference_as_percent_of_the_mean_size": 0.7, "mean_absolute_difference_in_changes_between_members_as_percent_of_their_mean_size": 4.6}, "HSE06 against r²SCAN+rVV10": {"on_each_member's_sign": {"agree": 3, "disagree": 0}, "on_each_pair's_order": {"agree": 3, "disagree": 0}, "mean_difference": -5.93, "mean_absolute_difference_as_percent_of_the_mean_size": 6.2, "mean_absolute_difference_in_changes_between_members_as_percent_of_their_mean_size": 7.2}}}, {"quantity": "the polarisation that reverses by the layered hexagonal structure, in μC/cm²", "methods_and_checks": ["DFT, from structures that the learned potential PET-MAD proposed. Each semilocal functional has its own relaxations, and any other method is a single point on those of r²SCAN+rVV10. A film is a bulk cell, strained from its own composition's stress-free wurtzite phase. The nearest checks against measurements follow, for r²SCAN+rVV10. The polarisation, against the remanent one of AlScN, AlBN, AlYN, AlGdN, GaScN and ZnMgO films: 7% off on 15 values (mark 10%); the changes are 37% off; 6 of 6 go the right way. This met our marks."], "members": [{"member": "n = 0 (Ga48N48)", "r²SCAN+rVV10": 126.8, "r²SCAN": 126.2, "PBEsol": 126.3, "LDA": 128.9}, {"member": "n = 4 (Ga40Mg4Zr4N48)", "r²SCAN+rVV10": 117.3, "r²SCAN": 117.2, "PBEsol": 117.1, "LDA": 119.0}, {"member": "n = 8 (Ga32Mg8Zr8N48)", "r²SCAN+rVV10": 108.5, "r²SCAN": 108.9, "PBEsol": 108.5, "LDA": 109.6}], "agreement": {"margin": 0.3, "all methods": {"on_each_member's_sign": {"agree": 3, "disagree": 0}, "on_each_pair's_order": {"agree": 3, "disagree": 0}}, "r²SCAN against r²SCAN+rVV10": {"on_each_member's_sign": {"agree": 3, "disagree": 0}, "on_each_pair's_order": {"agree": 3, "disagree": 0}, "mean_difference": -0.1, "mean_absolute_difference_as_percent_of_the_mean_size": 0.3, "mean_absolute_difference_in_changes_between_members_as_percent_of_their_mean_size": 5.5}, "PBEsol against r²SCAN+rVV10": {"on_each_member's_sign": {"agree": 3, "disagree": 0}, "on_each_pair's_order": {"agree": 3, "disagree": 0}, "mean_difference": -0.233, "mean_absolute_difference_as_percent_of_the_mean_size": 0.2, "mean_absolute_difference_in_changes_between_members_as_percent_of_their_mean_size": 2.7}, "LDA against r²SCAN+rVV10": {"on_each_member's_sign": {"agree": 3, "disagree": 0}, "on_each_pair's_order": {"agree": 3, "disagree": 0}, "mean_difference": 1.63, "mean_absolute_difference_as_percent_of_the_mean_size": 1.4, "mean_absolute_difference_in_changes_between_members_as_percent_of_their_mean_size": 5.5}}}]}